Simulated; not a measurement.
{"formula": "SrIn2O4", "space_group": "Pnma", "property": "point defect", "of": {"defect": "N on O's site", "site": ["O", "4c", 0.2933, 0.25, 0.8334]}, "method": {"name": "r²SCAN supercell at one k-point, searched from several starting structures in PBEsol, corrected for its size, and set against HSE06's band edges, with the energies of the states that are stable or nearly so from a larger supercell of 168 atoms", "program": "VASP 6.6.1, with our DFT code for the band edges and the permittivity, and pydefect 0.10.1 for the correction", "known_error": "Twenty-four acceptors' levels were 0.26 eV from measured ones on average, and mostly too deep; formation energies were 0.5 eV off for Schottky and Frenkel pairs, nearly all in halides, and a like calculation of neutral oxygen vacancies was 0.8 eV off; those tests had no larger supercell, with which 21 acceptors' error fell from 0.22 to 0.16 eV."}, "notes": ["N₂ and O₂ are taken as no richer than at 1000 K and 1 bar, and all else is at 0 K.", "Each charge's spin was chosen at a k-point that splits degenerate levels, and in PBEsol unless another came close there, so a higher one may be the true one. Only the nearest neighbours are listed, so longer bonds may be left out. An element's sites are numbered in the order in which the structure lists them. HSE06 often makes so wide a gap too narrow, by a few tenths of an eV or, in the widest, by over 2 eV, so levels may lie further from one edge or both than is given, and one just inside the true gap may be missed. The edges' error also passes into the formation energies of charged states, and of those with a shallow or localised carrier.", "The remaining notes are on the crystal's structure and ground state.", "The gap in r²SCAN is typically 20 to 30% too narrow, by our tests."], "caution": "Some of these results are doubtful; see the notes after them.", "values": {"host_band_gap_eV": 3.46, "stable_charges": null, "transition_levels": [{"charges": "+3/+1", "above_valence_band_eV": null, "below_conduction_band_eV": null}, {"charges": "+1/0", "above_valence_band_eV": null, "below_conduction_band_eV": null}, {"charges": "0/-1", "above_valence_band_eV": 1.93, "below_conduction_band_eV": 1.54}], "formation_energy_with_fermi_level_at_valence_band_top_eV": {"+3": 0.02, "+1": null, "0": 2.68, "-1": 4.6}, "formation_energy_with_fermi_level_in_mid_gap_eV": 2.68, "growth_for_these_energies": {"favours_the_defect": "most", "chemical_potentials_from_elements_at_0_K_eV": {"N": -1.03, "O": -3.25}, "in_equilibrium_with": ["elemental In", "N₂ gas at 1000 K and 1 bar", "solid SrO from the Materials Project"]}, "unpaired_electrons": {"+3": null, "+1": 2, "0": 1, "-1": 0}, "capture_of_a_carrier": {"charge_before": -1, "captures": "hole", "zero_phonon_line_eV": 1.93, "relaxation_energy_eV": null, "mean_phonon_energy_meV": null, "huang_rhys_factor": null, "classical_barrier_to_nonradiative_capture_eV": null, "emission_peak_if_radiative_eV": null, "emission_width_at_300_K_eV": null}}, "structure": {"cell": {"a": 9.85, "b": 3.276, "c": 11.531}, "sites": [["Sr", "4c", 0.2442, 0.25, 0.1526], ["In", "4c", 0.0695, 0.25, 0.3887], ["In", "4c", 0.0812, 0.25, 0.8939], ["O", "4c", 0.0805, 0.25, 0.5745], ["O", "4c", 0.2933, 0.25, 0.8334], ["O", "4c", 0.3792, 0.25, 0.5211], ["O", "4c", 0.4773, 0.25, 0.2828]], "relaxed_in": "r²SCAN", "starting_structure": "a measured one from the Crystallography Open Database"}, "ground_state": {"method": "r²SCAN", "program": "our DFT code", "energy_above_hull_meV_per_atom": 0, "magnetic_order": "none"}, "notes_on_the_results": {"notes": ["Charges from +3 to −1 were calculated, in a supercell of 84 atoms whose images lie 9.8 Å apart. There, at one mean-value k-point, away from Γ, VASP relaxed 114 defect structures with PBEsol, and then, with r²SCAN, the best at each charge that the defect held. A relaxation stops, often at its first step in the second functional, once it is predicted to gain under 4 meV more in the first or 8 meV in the second, and that gain is counted. One that runs out of steps may have up to 50 meV left. The size correction (after Kumagai and Oba) uses a static permittivity of 12.5 to 14.5 by axis. Each of three sites of O had its own search through the charges. The numbers here are for the site O2, on which the defect costs least in r²SCAN, to within 0.05 eV, at a charge of 0. Of the four sites that O has, only three were calculated.", "Aligned by the mean electrostatic potential, HSE06's valence-band top lies 0.72 eV below r²SCAN's, and its conduction-band bottom 0.15 eV above r²SCAN's, whose gap is 2.60 eV with the supercell's settings. Unless it is said below, a deep level stays put while those edges move, so its depth changes by that edge's shift.", "With r²SCAN, VASP also relaxed the states that are stable or nearly so in a larger supercell, of 168 atoms whose images lie 13.9 Å apart, and corrected them likewise. That changed their energies by 0.00 eV at +3, −0.03 eV at +1, −0.01 eV at 0 and −0.01 eV at −1. The results include those changes, while the structures, the relaxation that follows a capture and any other state's energy are the first cell's. Counting from the valence-band top, the first cell alone gave (+3/0) at 0.89 eV; (0/−1) at 1.93 eV. Not all of that is settled.", "At a charge of −1, it has 3 In at 2.16 Å and 2 Sr at 2.62 Å, where O had 3 In at 2.21 Å and 2 Sr at 2.68 Å. At a charge of 0, with one unpaired electron and 75% of the atoms' spin on one N, it has 3 In at 2.21 to 2.24 Å and 2 Sr at 2.76 Å, where O had 3 In at 2.21 Å and 2 Sr at 2.68 Å. At a charge of +1, with two unpaired electrons and 59% of the atoms' spin on one N, it has 3 In at 2.25 to 2.30 Å and 2 Sr at 2.82 Å, where O had 3 In at 2.21 Å and 2 Sr at 2.68 Å. At a charge of +3, it has 2 O at 1.44 to 1.47 Å and 2 In at 2.09 to 2.28 Å, where O had 3 In at 2.21 Å and 2 Sr at 2.68 Å (of which 2 Sr are now 3.31 to 3.72 Å away and 1 In is now 3.98 Å away), and lies 1.7 Å off the site, and one In atom has moved 0.9 Å off its site.", "At a charge of −1 the defect can capture a hole from the valence-band top, which frees 1.93 eV. The energy that the atoms then give to phonons is too sensitive to the small forces that were left on the initial structure, so it isn't given, and nor is what follows from it. Any error in HSE06's gap passes into these energies. The hole is taken from its band's edge, though by this method it first traps itself in this crystal, by 0.47 eV, which would lower the zero-phonon line by as much.", "The spin isn't settled, since in the first supercell, with two unpaired electrons the charge of +3 lies only about 0.06 eV higher than with none.", "The levels on the other sites are only for information, and are from r²SCAN's energies in the first supercell, counted from HSE06's valence-band top. On O1 it costs 0.28 eV more in mid-gap, and has (+3/+2) at 1.07 eV; (+2/0) at 1.55 eV; (0/−1) at 2.08 eV. On O4 it costs 0.09 eV more in mid-gap, and has (+3/+1) at 1.14 eV; (+1/0) at 1.15 eV; (0/−1) at 2.25 eV.", "This method gives each carrier all of its band edge's move from r²SCAN to HSE06, or none of it, though a carrier may really take a part. Carriers that several atoms near the defect share, or that spread widely only in the larger supercell, are given none, which may leave the calculated state too low at a charge of +1. So the energy at a charge of +1 turns on that, and isn't settled. That leaves the list of stable charges and the levels (+3/+1) and (+1/0) unsettled.", "These numbers aren't settled, and are only for information. The charges that came out stable are +3, +1, 0 and −1. With the Fermi level at the valence-band top, the formation energy came out at 1.79 eV at a charge of +1. Counted from the valence-band top, the runs put the level (+3/+1) at 0.88 eV and the level (+1/0) at 0.89 eV."]}, "run_times": {"this_property": ["Our DFT code, r²SCAN single point (28 atoms, 24 k-points): 14 s on 4 vCPUs (Intel Xeon 6975P-C).", "Our DFT code, HSE06 single point with band energies (28 atoms, 24 k-points, bands at 7 k-points): 2.5 min on 16 vCPUs (AMD EPYC).", "Our DFT code, r²SCAN single point with band energies (28 atoms, 81 k-points, bands at 4 k-points): 41 s on 4 vCPUs (Intel Xeon Platinum 8259CL).", "Our DFT code, r²SCAN DFPT Γ-point phonons, permittivity and Born charges with their ground state (28 atoms, 48 k-points, further k-points of its own for the field's response): 22 min on 4 vCPUs (Intel Xeon Platinum 8259CL).", "pydefect, finite-size charge corrections, 124 runs: 2 to 4 s each on 4 vCPUs, summing to 5.8 min.", "Its runs, timed or not, include those on the perfect crystal, and any on an element, but not those behind its hull of competing phases."]}}